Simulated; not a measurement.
{"formula": "K4CaPu3O12", "space_group": "Im-3m", "property": "relaxed structure and formation energy", "method": {"name": "r²SCAN+U (U = 1 eV on Pu)", "program": "dft", "known_error": "On 18 oxides and halides of Np and Pu in our tests, each left out of the fit of its elements' energies, it missed measured formation enthalpies by 0.04 eV per atom on average, but, partly against estimated enthalpies, it put some halides 0.05 to 0.27 too low."}, "notes": ["A learned potential took the relaxation's first steps, and DFT finished it. No distortion of lower symmetry was looked for, except any that an order of spins or orbitals brings, so the crystal may be unstable against one.", "The values with spin–orbit coupling rest on a further run, with no atom moved and the spins started along c. All the others leave it out.", "The hull is built from a list of measured and predicted phases of these elements, in the same method. Most of those were relaxed by a learned potential and then loosely by DFT, which in a few left the potential's cell as it was.", "The energies of the metals with a U, and of O₂, F₂ and Cl₂, each have a shift that is fitted to measured formation enthalpies.", "The density takes Pu's mass number as 244.", "A label such as O1 counts that element's sites, in the structure's order.", "The formation energy is relative to bcc K, fcc Ca, Pu's fitted energy and O₂'s fitted energy.", "Our list of phases has no other structure of this formula, so none was compared.", "The moments on plutonium are the spins alone, without the orbital moment, which opposes the spin and is usually as large or larger. The real moments on plutonium, and their order, may be quite different, or they may vanish.", "Plutonium has no stable isotope, so this crystal is radioactive.", "The formation energy isn't corrected for spin–orbit coupling.", "In our tests on NpO₂ and PuO₂, the gap in r²SCAN+U was 0.9 to 1.4 eV too narrow (against the measured gaps in McCleskey et al., J. Appl. Phys. 113, 013515, 2013).", "r²SCAN+U can choose the wrong magnetic order, or give one to a crystal that really has none."], "caution": "Some of these results are doubtful; see the notes after them.", "values": {"formation_energy_eV_per_atom": -2.631, "energy_above_hull_meV_per_atom": 0, "band_gap_eV": 0.92, "density_g_per_cm3": 6.03, "volume_Å3_per_atom": 15.44, "magnetic_order": "ferromagnetic", "kind_of_order_is_decided_in_this_method": true, "net_moment_μB_per_formula_unit": 6.0, "band_gap_with_spin_orbit_eV": 0.87, "dimensions_of_bonding": 3, "is_polar": false, "nearest_neighbours_Å": {"Pu–O": 1.92, "Ca–O": 2.34, "K–O": 3.01}, "neighbours": {"K": "12 O (6 at 3.01 and 6 at 3.02 Å) [KO₁₂ cuboctahedron]", "Ca": "6 O at 2.34 Å [CaO₆ octahedron]", "Pu": "6 O (2 at 1.92 and 4 at 2.13 Å) [PuO₆ octahedron, uneven bonds]", "O1": "2 Pu at 2.13 Å (180° apart) and 4 K at 3.01 Å", "O2": "1 Pu at 1.92 Å, 1 Ca at 2.34 Å and 4 K at 3.02 Å"}, "shortest_distances_of_other_pairs_Å": {"K–Ca": 3.69, "K–Pu": 3.69}, "lowest_mixture_of_other_formulas": [{"formula": "K2PuO4", "space_group": "I4/mmm", "share_of_atoms": 0.467, "formation_energy_eV_per_atom": -2.456, "structure_is_from": "the Materials Project"}, {"formula": "K2Pu2O7", "space_group": "P-1", "share_of_atoms": 0.367, "formation_energy_eV_per_atom": -2.598, "structure_is_by_analogy": true}, {"formula": "Ca3PuO6", "space_group": "R-3", "share_of_atoms": 0.167, "formation_energy_eV_per_atom": -3.153, "structure_is_by_analogy": true}], "energy_above_that_mixture_meV_per_atom": -6}, "structure": {"cell": {"a": 8.516}, "sites": [["K", "8c", 0.25, 0.25, 0.25], ["Ca", "2a", 0, 0, 0], ["Pu", "6b", 0, 0.5, 0.5], ["O", "12d", 0.25, 0, 0.5], ["O", "12e", 0.275, 0, 0]], "relaxed_in": "r²SCAN+U (U = 1 eV on Pu)", "before_relaxation": {"source": "a calculated one from the Alexandria database", "space_group": "Im-3m", "cell": {"a": 8.588}, "sites": [["K", "8c", 0.25, 0.25, 0.25], ["Ca", "2a", 0, 0, 0], ["Pu", "6b", 0, 0.5, 0.5], ["O", "12d", 0.25, 0, 0.5], ["O", "12e", 0.2742, 0, 0]]}}, "notes_on_the_results": {"notes": ["Through its 6 O, Ca shares corners with 6 Pu. Through its 6 O, Pu shares corners with 2 Ca and 4 Pu (Pu–O–Pu 180°). That count leaves out K.", "The relaxed crystal is itself among the listed phases, one built by analogy with a form of K₄CaU₃O₁₂.", "An order of the f orbitals shifts atoms by up to 0.09 Å, which is averaged out in the structure that is given. Before that averaging, Pu has 6 O (2 at 1.92, 2 at 2.11 and 2 at 2.15 Å).", "Occupations of the f shells' natural orbitals, out of 1 for each spin, with U = 1 eV on Pu: Pu, majority 0.99, 0.97, 0.57, 0.36, 0.30, 0.24, 0.23 and minority 0.37, 0.24, 0.22, 0.15, 0.14, 0.08, 0.00. These 5f orbitals are found without spin–orbit coupling, which would mix them, so the real states are combinations of them.", "The electrons with a U may settle in several states, and this is the lowest that a search found in this cell. The orbitals with a U have less symmetry than the starting structure, and the atoms were free to follow.", "Whether the band gap is direct is left open, since the calculated cell is nearly 4 copies of a smaller one, whose bands it folds together."]}, "run_times": {"relaxation_and_ground_state": ["The learned potential PET-OMat, first guess at the structure, which DFT may not use (20 atoms): 8 s on 4 vCPUs (Intel Xeon).", "r²SCAN+U single point, 7 runs (20 atoms): from 20 s (3×3×3 k-mesh, spin-polarised) to 38 s (3×3×3 k-mesh, spin-polarised, light settings) on 4 vCPUs, summing to 3.4 min.", "r²SCAN+U single point, 8 runs (spin-polarised): from 10 s (20 atoms, 4×4×4 k-mesh, light settings) to 4.2 min (40 atoms, 32 k-points, light settings) on 16 vCPUs, summing to 12 min.", "r²SCAN+U search for the lowest filling of the orbitals, 3 runs (20 atoms, 2×2×2 k-mesh, spin-polarised, light settings): 32 s to 8.9 min each on 4 vCPUs, summing to 11 min.", "r²SCAN+U relaxation, 6 runs (spin-polarised): from 38 s (20 atoms, 3×3×3 k-mesh, 6 steps) to 53 min (40 atoms, 80 k-points, 11 steps) on 16 vCPUs, summing to 62 min.", "r²SCAN+U single point with band energies, 7 runs (20 atoms, spin-polarised): from 23 s (160 k-points, bands at 19 k-points) to 1.8 min (160 k-points, bands at 90 k-points) on 16 vCPUs, summing to 6.9 min.", "r²SCAN+U+SOC single point with band energies (20 atoms, 32 k-points, bands at 15 k-points): 7.4 min on 16 vCPUs (Intel Xeon).", "Together these used 25 vCPU-hours."]}}